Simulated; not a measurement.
{"formula": "HfZr2Zn6", "space_group": "P6/mmm", "property": "Bader charges", "method": {"name": "r²SCAN, with Bader's analysis of the density", "program": "our DFT code", "known_error": "In our tests on over 100 crystals, our DFT code's and VASP's mean charges of an element differed by 0.01 e in the median, and by about 0.3 e at most, in perchlorates, where our DFT code's match a calculation with all the electrons."}, "notes": ["A Bader charge is not an oxidation state: in a salt it's usually smaller, and in an alloy it also counts how the atoms share the space.", "Our own script averages the atoms' charges, and gives any maximum of the density on a bond between two like atoms of a non-metal or metalloid to those atoms.", "Electrons between the atoms, as in an electride, count as an atom's unless the density has a maximum there.", "The values leave out spin–orbit coupling."], "structure": {"cell": {"a": 7.401, "c": 3.195}, "sites": [["Hf", "1a", 0, 0, 0], ["Zr", "2c", "1/3", "2/3", 0], ["Zn", "6k", 0.3325, 0, 0.5]], "relaxed_in": "r²SCAN", "starting_structure": "a calculated one from the Alexandria database"}, "values": {"mean_charges_e": {"Hf": 1.38, "Zr": 1.37, "Zn": -0.69}, "mean_basin_volumes_Å3": {"Hf": 15.8, "Zr": 15.7, "Zn": 17.4}}, "ground_state": {"method": "r²SCAN", "program": "our DFT code", "energy_above_hull_meV_per_atom": 19, "magnetic_order": "none"}, "run_times": {"this_property": ["Our DFT code, r²SCAN single point with Bader charges (9 atoms, 784 k-points): 28 s on 4 vCPUs (AMD EPYC)."]}}